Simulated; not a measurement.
{"formula": "CaSc2TiO6", "space_group": "R3", "property": "point defect", "of": {"defect": "Zr on Sc's site", "site": ["Sc", "3a", 0, 0, 0.2195]}, "method": {"name": "r²SCAN supercell at one k-point, searched from several starting structures in PBEsol, corrected for its size, and set against HSE06's band edges", "program": "VASP 6.6.1, with our DFT code for the band edges and the permittivity, and pydefect 0.10.1 for the correction"}, "notes": ["Charges from +1 to −1 were calculated, in a supercell of 60 atoms whose images lie 9.5 Å apart. There, at one mean-value k-point, away from Γ, VASP relaxed twelve defect structures with PBEsol, and then, with r²SCAN, the best at each charge that the defect held. A relaxation stops, often at its first step in the second functional, once it is predicted to gain under 4 meV more in the first or 8 meV in the second, and that gain is counted. One that runs out of steps may have up to 50 meV left. The size correction (after Kumagai and Oba) uses a static permittivity of 21 to 22 by axis. Of two sites it is on the one that is lowest at a charge of +1, by 0.13 eV in PBEsol. Its other charges were started only there, and on another site its levels may differ.", "Only the nearest neighbours are listed, so longer bonds may be left out. In such a compound of Ti, HSE06's gap may be too wide as well as too narrow, and the levels' depths err with it. The edges' error also passes into the formation energies of charged states, and of those with a shallow or localised carrier.", "The remaining notes are on the crystal's structure and ground state.", "In a wide-gap oxide of Ti, V, Nb, Ta, Mo or W, the gap in r²SCAN is typically 0 to 15% below the measured edge of absorption, by our tests."], "caution": "Some of these results are doubtful; see the notes after them.", "structure": {"cell": {"a": 5.356, "c": 14.302}, "sites": [["Ca", "3a", 0, 0, 0], ["Sc", "3a", 0, 0, 0.2195], ["Sc", "3a", 0, 0, 0.7236], ["Ti", "3a", 0, 0, 0.5177], ["O", "9b", 0.0182, 0.3345, 0.1246], ["O", "9b", 0.0786, 0.7088, 0.2828]], "relaxed_in": "r²SCAN", "starting_structure": "a calculated one from the Alexandria database"}, "values": {"host_band_gap_eV": 5.21, "stable_charges": [1, 0], "further_charges_may_be_stable": true, "transition_levels": [{"charges": "+1/0", "above_valence_band_eV": 4.13, "below_conduction_band_eV": 1.08, "kind": "electron localised at the defect"}], "formation_energy_with_fermi_level_at_valence_band_top_eV": {"+1": -4.2, "0": -0.07}, "formation_energy_with_fermi_level_in_mid_gap_eV": -1.59, "growth_for_these_energies": {"favours_the_defect": "most", "chemical_potentials_from_elements_at_0_K_eV": {"Zr": -1.45, "Sc": -2.3}, "in_equilibrium_with": ["the phases into which the crystal would decompose, in its place", "solid Sc₂O₃ from the Materials Project", "solid CaTiO₃ from the Materials Project", "solid TiO from the Materials Project", "solid Ca₂Zr₇O₁₆ (structure by analogy)", "solid CaZrO₃ from the Materials Project"]}, "unpaired_electrons": {"+1": 0, "0": 1}, "capture_of_a_carrier": {"charge_before": 0, "captures": "hole", "zero_phonon_line_eV": 4.13, "relaxation_energy_eV": 0.99, "mean_phonon_energy_meV": 71, "huang_rhys_factor": 13.9, "classical_barrier_to_nonradiative_capture_eV": 2.49, "emission_peak_if_radiative_eV": 3.14, "emission_width_at_300_K_eV": 0.67}}, "ground_state": {"method": "r²SCAN", "program": "our DFT code", "energy_above_hull_meV_per_atom": 74, "magnetic_order": "none"}, "notes_on_the_results": {"notes": ["Aligned by the mean electrostatic potential, HSE06's valence-band top lies 0.70 eV below r²SCAN's, and its conduction-band bottom 0.61 eV above r²SCAN's, whose gap is 3.90 eV with the supercell's settings. Unless it is said below, a deep level stays put while those edges move, so its depth changes by that edge's shift.", "At the level (+1/0) the electron is localised on a single Ti (one with 6 O neighbours). Its energy is taken from the orbital that it fills, in the distorted cell with that orbital empty, since r²SCAN would spread it out, and moves with the conduction-band bottom from r²SCAN to HSE06. It isn't known whether the defect can turn negative, since no starting structure put a second electron into the first one's distortion.", "At a charge of +1, it has 6 O at 2.02 to 2.18 Å, where Sc had 6 O at 2.02 to 2.21 Å. At a charge of 0 the defect has the localised electron. 85% of its orbital is on one Ti. The Ti's 6 bonds to O, of 1.90 to 2.12 Å, lengthen by between 0.01 and 0.18 Å.", "These energies put the crystal 74 meV per atom above its competing phases of other formulas, so it is taken as level with them, which narrows the chemical potentials' range or fixes them.", "At a charge of 0 the defect can capture a hole from the valence-band top, which frees 4.13 eV. The atoms then move, by 1.3 amu^½ Å in mass-weighted distance, and give 0.99 eV to phonons, so the emission peaks at 3.14 eV. Of that relaxation, 0.37 eV is the correction for the cell's size, mostly for the ions' polarisation beyond it. The motion and its forces are only those within the cell. By the forces that set off that motion, the phonons' mean energy is 71 meV, and so the Huang–Rhys factor is 14. That makes the band 0.62 eV wide at half its height in the cold, and 0.67 eV at 300 K. The two states' parabolas cross 2.5 eV up, which is the classical barrier to capture without light. Any error in HSE06's gap passes into these energies. Stiff modes rule the phonons' mean energy, so the Huang–Rhys factor is a lower bound. The hole is taken from its band's edge, though by this method it first traps itself in this crystal, by 0.67 eV, which would lower the zero-phonon line by as much. In our tests in GaN, this method's emission peaks were 0.15 to 0.9 eV too low.", "Where Zr has a partly filled d or f shell, its levels are less sure, since r²SCAN misplaces such a shell. At a charge of −1 the extra electrons spread widely from each of the search's usual starting structures that settled in PBEsol, whose conduction band lies too low. A DX centre isn't ruled out.", "These further numbers aren't settled. A state at a charge of −1 isn't counted, since this method can't put a further, loosely held electron on the same footing as the trapped first one. If it is counted, then by r²SCAN's own states, at +1, 0 and −1, without the trapped one, (0/−1) lies 0.05 eV below the conduction-band bottom. A carrier in a wide orbital is counted from its band edge there, and moves with it from r²SCAN to HSE06. The energy of so spread an electron depends on the cell. At its one k-point, the perfect crystal's lowest empty level lies 0.02 eV above the conduction-band bottom.", "By this method an electron also traps itself in the perfect crystal, by 0.83 eV, so no more than the rest of its depth binds it to the defect.", "O₂ is taken as no richer than at 1000 K and 1 bar, and all else is at 0 K. With the Fermi level less than 4.20 eV above the valence-band top its energy is below zero, so it would form until it had pushed the Fermi level back. No growth is in equilibrium with so unstable a crystal. Its own atoms' chemical potentials are on average 0.07 eV higher than those that are used, and one element's may be many times that, which would shift the formation energies, but not the levels. When neutral it costs about nothing, so it mixes freely with the host."], "on_the_method": {"known_error": "Twenty donors' levels were 0.15 eV from measured ones on average, but the seven deeper than 0.1 eV were 0.4 off and the worst 1.4; formation energies were 0.5 eV off for Schottky and Frenkel pairs, nearly all in halides, and a like calculation of neutral oxygen vacancies was 0.8 eV off."}}, "run_times": {"this_property": ["Our DFT code, r²SCAN single point (10 atoms, 98 k-points): 8 s on 4 vCPUs (Intel Xeon).", "Our DFT code, HSE06 single point with band energies (10 atoms, 50 k-points, bands at 3 k-points): 33 s on 16 vCPUs (AMD EPYC).", "Our DFT code, r²SCAN single point with band energies (10 atoms, 196 k-points, bands at 4 k-points): 16 s on 4 vCPUs (AMD EPYC).", "Our DFT code, r²SCAN DFPT Γ-point phonons, permittivity and Born charges with their ground state (10 atoms, 98 k-points, further k-points of its own for the field's response): 20 s on 16 vCPUs (AMD EPYC).", "pydefect, finite-size charge corrections, 21 runs: 2 to 3 s each on 4 vCPUs (AMD EPYC), summing to 46 s.", "Its runs, timed or not, include those on the perfect crystal, and any on an element, but not those behind its hull of competing phases."]}}